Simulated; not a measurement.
{"formula": "La2Au6Si3", "space_group": "P-62m", "property": "electron–phonon coupling and superconductivity", "method": {"name": "Harmonic phonons and their coupling to the electrons by linear response in PBEsol, with spin–orbit coupling, and then the isotropic Eliashberg equations, with an assumed μ* of 0.13, the conventional value (arXiv:cond-mat/9604124), which we take at the phonons' root mean square energy", "program": "dft", "known_error": "In our tests on 11 heavy superconductors it gave 0.4 to 3.4 times the measured transition temperatures, and typically 0.8 times."}, "notes": ["The mesh of phonons stands for a supercell 13 Å wide. The electrons' smearing of 0.4 eV, with which the phonons were calculated, can hide a weak charge-density wave. For the sums over the Fermi surface, the phonons and their coupling were interpolated onto a much denser mesh.", "Our own script gets the gap at 0 K, which is Δ and not 2Δ, from the isotropic transition by Mitrović's fit, the coherence length from that gap, and the penetration depth from λ and the plasma energy, as means over directions for a crystal without defects.", "It's in PBEsol since we don't run r²SCAN's linear response with spin–orbit coupling."], "caution": "Some of these results are doubtful; see the notes after them.", "values": {"electron_phonon_coupling_lambda": 0.5, "lambda_by_the_element_that_moves": {"La": 0.08, "Au": 0.33, "Si": 0.09}, "three_lowest_branches_share_of_lambda_percent": 29, "most_strongly_coupled_share_of_the_zone_that_gives_half_of_lambda_percent": 45, "superconducting_temperature_K": 0.62, "superconducting_temperature_at_other_mu_star_K": {"0.10": 1.1, "0.16": 0.33}, "superconducting_temperature_anisotropic_K": 0.61, "superconducting_temperature_by_mcmillans_formula_K": 0.8, "superconducting_temperature_by_allen_and_dynes_formula_K": 0.81, "superconducting_gap_meV": 0.095, "london_penetration_depth_nm": 78, "coherence_length_nm": 600, "sommerfeld_coefficient_with_phonon_enhancement_mJ_per_K2_per_mol_of_formula_units": 17, "states_of_both_spins_at_fermi_level_per_eV_per_atom": 0.43, "plasma_energy_eV": 3.1, "root_mean_square_fermi_speed_1e6_m_per_s": 0.41, "coupling_weighted_logarithmic_mean_phonon_energy_meV": 9.3, "coupling_weighted_root_mean_square_phonon_energy_meV": 17, "lambda_times_mean_square_phonon_energy_meV2": 150, "phonon_energy_below_which_half_of_lambda_lies_meV": 8.6, "highest_phonon_energy_meV": 44}, "structure": {"cell": {"a": 7.692, "c": 4.415}, "sites": [["La", "2c", "1/3", "2/3", 0], ["Au", "3f", 0.2115, 0, 0], ["Au", "3g", 0.6685, 0, 0.5], ["Si", "3g", 0.3464, 0, 0.5]], "relaxed_in": "r²SCAN", "starting_structure": "a calculated one from the Alexandria database"}, "ground_state": {"method": "r²SCAN", "program": "dft", "energy_above_hull_meV_per_atom": 0, "magnetic_order": "none"}, "notes_on_the_results": {"notes": ["The values aren't for the structure given, but for the one to which it relaxes again in PBEsol without spin–orbit coupling, where its volume is 3.2% smaller.", "The anisotropic transition temperature is from equations that let the gap vary over the Fermi surface, and follow the density of states away from the Fermi level. At a quarter of that temperature, the middle 90% of the states at the Fermi level have gaps of 0.084 to 0.100 meV, a spread of 18% of their mean. With a transition under 1 K, that spread is unsure, and isn't among the values.", "With an eighth of the points on the mesh for the Fermi surface, λ comes out within 1%, and the transition within 0.1 K. The full mesh's density of states is within 3% of the converged one. The phonons' own mesh wasn't refined. At q = (0, 0, 0.5) and q = (0.5, 0, 0.5) in the reciprocal axes of the cell that is given, where a distortion would double the primitive cell, the phonons are merely interpolated, so an instability there could be missed."]}, "run_times": {"this_property": ["PBEsol single point, 2 runs (11 atoms): 9 s (45 k-points) and 29 s (588 k-points) on 4 vCPUs (Intel Xeon).", "PBEsol relaxation (11 atoms, 225 k-points, 6 steps): 31 s on 4 vCPUs (Intel Xeon).", "PBEsol+SOC DFPT electron–phonon coupling with its ground state, Boltzmann resistivity and Eliashberg equations (11 atoms, 324 k-points, 12-point q-mesh, 6,144-point fine k- and q-mesh): 62 min on 60 vCPUs (Intel Xeon).", "Together these used 62 vCPU-hours."]}}